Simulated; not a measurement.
{"step": "CCHCHCHCCHCHC* → CCHCHCHC* + CHCHC*", "covered_by": "I*, 3 in the cell, or 3.0 a nm²", "face": "Rh(111)", "about": "Part of a network of reactions for the thermal atomic layer deposition of Rh on itself. The slab was cut from the crystal at rev-vdW-DF2's lattice (a = 3.811 Å), and is 6.6 Å thick, with its lowest 50% of atoms held. In rev-vdW-DF2's tests of this slab with Cl, CO and an adatom, a finer k-mesh than the energies' moved an energy of adsorption by up to 0.01 eV (0.6%), a wider cell (where the site was the same) by 0.04 eV (2.1%), and more held layers by 0.06 eV (3.0%), where the percentages are of those energies' mean size. The clean slab has no moment in rev-vdW-DF2, but r²SCAN+rVV10 has a magnetic state that is 3 meV an atom lower, which isn't used.", "method": "Plane-wave PAW DFT in our DFT code. rev-vdW-DF2 made the structures and vibrations, from starts that learned potentials proposed, and r²SCAN+rVV10, optB88-vdW and RPBE are single points on those structures. optB88-vdW is close kin to rev-vdW-DF2, so their agreement shows little. RPBE has no dispersion, so it binds large fragments too weakly, to the slab and to each other. A star marks what is adsorbed. Energies are electronic, with no zero-point energy unless they say so. PET-MAD ran with D3 dispersion. The slab is Rh64, with its lowest 32 atoms held, in a cell of 1.01 nm² by 25 Å, with a dipole correction. Its k-mesh is 2×2 shifted for structures and 3×3 shifted for energies, which are extrapolated from a Gaussian smearing of 0.2 eV. Each energy had a search for lower electronic states. rev-vdW-DF2's also tested for a magnet, and the other methods have spin only where it found one. In a bond or a structure the slab's atoms are marked (s) and the layer's (l), and z is from the slab's highest atom under the layer alone. Atoms count as bonded within 1.22 times the sum of their covalent radii plus 0.1 Å, and hollows of different stacking aren't told apart. Wavenumbers are with the slab held still, so by the reduced mass the stretch of a bond to one of its atoms is too low, by up to about half where that atom is much the lighter. The layer is held still too, so the stretch of a heavy atom's bond to one of its light atoms can be several times too low. The layer's copies are spectators, and whatever the equation names is added to them. Every structure has that same count, which stay whole on the slab but are arranged anew, and its energy is taken against the layer alone, as its own search arranged it, which needn't be the lowest way. What is added can squeeze the spectators into the rest of a small cell, which can cost more than on a wide face at this coverage. Only a metal atom that is added, bare or in a complex, may bond to spectators, and not if one of its ligands is their like. Any other bond to one counts as another species, and so as another step. Whether such a layer would form, or last at a process's temperature, isn't tested here. Each reactant and product is at its lowest found, in a cell of its own with the whole layer.", "the_layer_alone_in_rev-vdW-DF2": {"copies_by_their_bonds": {"I to 3 Rh": 3}}, "search": "The learned potential PET-MAD began 18 scans and 40 guesses with the bonds half made, tried tops in 64 further arrangements of the spectators, and refined the lowest. DFT tried 3 of its lowest paths, and a lower one may exist. Moves between sites, of the spectators too, are taken to be faster than the step.", "known_errors": ["Against 15 barriers of small molecules on Ru, Rh, Ir and NiAl, derived from measurements (three are those of functionals that match molecular beams, one of them RPBE), the mean absolute error was 0.41 eV (46% of the mean size) in rev-vdW-DF2, 0.50 (55%) in r²SCAN+rVV10, 0.35 (39%) in optB88-vdW and 0.16 (18%) in RPBE. On average rev-vdW-DF2 put the 7 from the gas 0.56 eV (77%) too low, the 5 splittings on the surface 0.29 eV (31%) too low and the 3 recombinations 0.28 eV (22%) too high. In rev-vdW-DF2, 29 differences between them of over 0.2 eV (0.87 on average) were 58% off, and 86% had the right sign. So rev-vdW-DF2 missed our pass mark (0.2 eV and 25%, with differences under 50% off and 85% right in sign). RPBE met it. Trends between faces are barely tested. No measured case had a halogen, a precursor or a large ligand, or was on Mo or a silicide.", "That check is of clean faces. Among spectators only two values were checked, water's binding among O on Ru and CO's barrier to burning among O on Rh (with 0.44 of a layer, against the measured 0.5), and the mean absolute error was 0.18 eV (20% of the mean size) in rev-vdW-DF2, 0.33 (37%) in r²SCAN+rVV10, 0.18 (21%) in optB88-vdW and 0.27 (30%) in RPBE. These are too few for a pass.", "A lower arrangement may exist. A fragment that is no step's reactant has seldom had such a start.", "Of 161 random states and tops on covered faces, a search twice as long from another seed found one lower by over 0.1 eV for 29 (18%), by 1.12 eV at most, and only a higher one for 25. It found one for 1 of the 2 that had none.", "In 14 random cases with no spin in the narrower cells, VASP's r²SCAN+rVV10 gave the saddles' heights over their two ends within 0.008 eV of this program's on average (1.0% of their mean size), and 0.04 eV at worst."], "outcome": "The top is a saddle that was converged on DFT's forces, with a negative curvature along its mode. DFT relaxations from its two sides gave the structures before and after it. Those could stop at 0.05 eV/Å, so either may be a shelf and no true minimum.", "top_above_the_reactants_eV": {"covered": {"rev-vdW-DF2": 1.16, "r²SCAN+rVV10": 1.26, "optB88-vdW": 1.11, "RPBE": 0.96, "range": "0.30 eV, 27% of their mean size (0.15 eV without RPBE)"}, "clean": {"rev-vdW-DF2": 1.32, "r²SCAN+rVV10": 1.37, "optB88-vdW": 1.28, "RPBE": 1.23}}, "top_above_the_products_eV": {"covered": {"rev-vdW-DF2": 1.45, "r²SCAN+rVV10": 1.6, "optB88-vdW": 1.48, "RPBE": 1.68, "range": "0.23 eV, 15% of their mean size (0.15 eV without RPBE)"}, "clean": {"rev-vdW-DF2": 1.1, "r²SCAN+rVV10": 1.21, "optB88-vdW": 1.08, "RPBE": 1.16}}, "reaction_energy_eV": {"covered": {"rev-vdW-DF2": -0.29, "r²SCAN+rVV10": -0.34, "optB88-vdW": -0.38, "RPBE": -0.72, "range": "0.43 eV, 99% of their mean size (0.09 eV without RPBE)", "signs": "agree"}, "clean": {"rev-vdW-DF2": 0.22, "r²SCAN+rVV10": 0.16, "optB88-vdW": 0.2, "RPBE": 0.06}}, "rise_of_the_top_from_the_clean_face_eV": {"rev-vdW-DF2": 0.65, "r²SCAN+rVV10": 0.77, "optB88-vdW": 0.61, "RPBE": 0.87, "range": "0.26 eV, 36% of their mean size (0.16 eV without RPBE)", "signs": "agree"}, "rates": {"about": "By transition-state theory, at kT/h over the highest in free energy of the top and the two sides, with no tunnelling, diffusion or count of equivalent paths. Where two fragments meet, a constant is per site, and is to be multiplied by both coverages. The adsorbate's atoms vibrate harmonically on a rigid slab, with imaginary modes and those under 50 cm⁻¹ raised to that, which understates the entropy of what is loosely bound. They leave out the layer's own vibrations and the entropy of its arrangements.", "°C": [200, 300, 400], "forward": {"rev-vdW-DF2_zero_point_change_to_the_top_eV": -0.08, "rev-vdW-DF2_prefactor_over_the_top_at_300_°C_per_s": "4.0e+13", "log10_rate_constant_per_s": {"rev-vdW-DF2": [2.0, 4.1, 5.6], "r²SCAN+rVV10": [0.9, 3.2, 4.8], "optB88-vdW": [2.5, 4.6, 6.0], "RPBE": [4.1, 5.8, 7.0], "range": [3.2, 2.6, 2.2], "range_without_RPBE": [1.6, 1.4, 1.2]}}, "backward": {"rev-vdW-DF2_zero_point_change_to_the_top_eV": 0.01, "rev-vdW-DF2_prefactor_over_the_top_at_300_°C_per_s": "3.0e+12", "log10_rate_constant_per_s": {"rev-vdW-DF2": [-3.0, -0.3, 1.6], "r²SCAN+rVV10": [-4.6, -1.6, 0.5], "optB88-vdW": [-3.4, -0.6, 1.4], "RPBE": [-5.5, -2.4, -0.2], "range": [2.5, 2.1, 1.8], "range_without_RPBE": [1.6, 1.3, 1.1]}}}, "in_rev-vdW-DF2": {"apart": {"CCHCHCHCCHCHC*": "C to 3 Rh (×2); C to 1 Rh (×5); C to 2 Rh", "CHCHC*": "C to 3 Rh; C to 1 Rh; C to 2 Rh", "CCHCHCHC*": "C to 3 Rh (×2)"}, "along_the_path": {"before": {"eV_against_the_top_on_the_structures_mesh": -0.97, "parting_C4–C6_Å": 1.44, "bonded": "C to 3 Rh (×3); C to 1 Rh (×4)"}, "top": {"eV_against_the_top_on_the_structures_mesh": 0.0, "parting_C4–C6_Å": 1.98, "bonded": "C to 3 Rh (×3); C to 1 Rh (×2)"}, "after": {"eV_against_the_top_on_the_structures_mesh": -0.39, "parting_C4–C6_Å": 2.62, "bonded": "C to 3 Rh (×3); C to 1 Rh; C to 2 Rh"}}, "at_the_top": {"bonds_to_the_slab_Å": {"C1–Rh(s)": [1.94, 1.97, 1.98], "C2–Rh(s)": [2.29], "C4–Rh(s)": [2.05], "C6–Rh(s)": [2.02, 2.02, 2.07], "C13–Rh(s)": [1.96, 2.0, 2.01]}, "own_bonds_Å": {"C1–C2": 1.43, "C2–C4": 1.42, "C6–C7": 1.42, "C7–C9": 1.4, "C9–C11": 1.4, "C11–C13": 1.41}, "bader_charge_e": -0.88, "bader_charges_e": {"C1": -0.31, "C2": -0.04, "C4": -0.12, "C6": -0.3, "C7": -0.02, "C9": 0.0, "C11": -0.02, "C13": -0.32}, "work_function_eV": {"the_layer_alone": 4.59, "with_it": 4.12}, "wavenumbers_cm-1": "377i 79 178 201 250 267 337 386 399 439 445 476 513 530 559 602 679 695 731 798 830 853 898 999 1021 1120 1125 1172 1192 1204 1302 1318 1423 1437 3016 3035 3039 3042 3074", "to_the_nearest_spectators_Å": ["H12–I(l) 3.24", "C1–I(l) 3.52", "C2–I(l) 3.68"], "structure_Å": "C1 0.00 0.00 1.20; C2 -1.07 -0.14 2.14; H3 -1.05 -0.87 2.96; C4 -2.14 0.77 1.98; H5 -2.93 0.84 2.74; C6 -1.22 2.42 1.38; C7 -1.02 3.10 2.61; H8 -1.91 3.38 3.18; C9 0.24 3.34 3.17; H10 0.28 3.84 4.14; C11 1.46 3.03 2.55; H12 2.39 3.29 3.07; C13 1.58 2.47 1.26; Rh(s) 1.45 -0.77 0.17; Rh(s) 0.15 1.65 0.11; Rh(s) -1.30 -0.82 -0.03; Rh(s) -2.59 1.58 0.15; Rh(s) -1.25 3.98 0.03; Rh(s) 1.51 4.00 -0.02; Rh(s) 2.85 1.60 0.04; I(l) 5.51 3.19 2.19; I(l) 2.94 -1.63 2.26; I(l) -3.93 -2.46 2.20"}}, "run_times": ["a search for a fragment's layers with the learned potential PET-MAD (74 atoms): 710 s on 16 vCPUs (AMD EPYC).", "anneals by molecular dynamics, and relaxations with a learned potential, and not DFT (67 atoms): 91 s on one shared H100.", "relaxations with a learned potential, and not DFT (67 atoms): 1 s on one shared H100.", "rev-vdW-DF2 relaxation of a slab in our DFT code, 5 runs (67 atoms): 32 to 70 s each on 16 vCPUs (AMD EPYC, Intel Xeon).", "rev-vdW-DF2 single point on a slab in our DFT code, with a search for lower electronic states, 4 runs (67 to 80 atoms): 77 to 689 s each on 16 vCPUs (AMD EPYC, Intel Xeon).", "a search for a fragment's poses with the learned potential PET-MAD (77 atoms): 469 s on 16 vCPUs (AMD EPYC).", "a search for a step's saddles with the learned potential PET-MAD, 2 runs (77 to 80 atoms): 929 to 1,054 s each on 16 vCPUs (AMD EPYC).", "a search for a fragment's poses among spectators with the learned potential PET-MAD (80 atoms): 501 s on 16 vCPUs (AMD EPYC).", "rev-vdW-DF2 search for a saddle and its ends in our DFT code, with the learned potential PET-MAD choosing the steps (80 atoms): 639 s on 16 vCPUs (AMD EPYC).", "r²SCAN+rVV10 single point on a slab in our DFT code, with a search for lower electronic states, 2 runs (67 to 80 atoms): 153 to 422 s each on 16 vCPUs (AMD EPYC, Intel Xeon).", "optB88-vdW single point on a slab in our DFT code, with a search for lower electronic states, 2 runs (67 to 80 atoms): 42 to 121 s each on 16 vCPUs (AMD EPYC, Intel Xeon).", "RPBE single point on a slab in our DFT code, with a search for lower electronic states, 2 runs (67 to 80 atoms): 52 s each on 16 vCPUs (AMD EPYC).", "rev-vdW-DF2 force constants of an adsorbate by finite differences in our DFT code, 3 runs (80 atoms): 500 to 815 s each on 16 vCPUs (AMD EPYC, Intel Xeon)."]}